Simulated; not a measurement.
{"formula": "Ti4AlC2Sb", "space_group": "P-6m2", "property": "optical response and colour of a metal", "method": {"name": "r²SCAN", "program": "dft", "known_error": "In our tests on 21 metals, its reflectance near 633 nm missed the measured one by 4 percentage points in the median, but by 19 to 28 in copper, TiN and AuAl₂, and in an earlier test by 38 in VN."}, "notes": ["The spectrum is that of independent particles, without local fields or spin–orbit coupling. The free electrons' damping isn't calculated, but taken as 0.1 eV. The transitions between bands are smeared by 0.1 eV, and their lifetimes, which would smooth peaks and dips, are left out.", "A reflectance is a flat surface's at normal incidence, and the colour is that of its mirror reflection in daylight. They and ε are means over polarisations. The film is free-standing and has that mean ε, and the sunlight is AM1.5G. The sphere is far smaller than the wavelength, and a value for a range is a mean over photon energy. The dip is the lowest clear local minimum from 390 to 750 nm, and its place is only rough.", "The lowest plasmon is taken as the first energy at which ε₁ rises through zero with an ε₂ under 2, or under 5 if that zero is sharp. The strongest peak of energy loss can lie far higher. Over 8 eV ε₁ often grazes zero, so the plasmon can be many eV wide, and another zero could have counted. Its energy hasn't been tested against measurement."], "structure": {"cell": {"a": 3.14, "c": 13.493}, "sites": [["Ti", "2g", 0, 0, 0.3327], ["Ti", "2h", "1/3", "2/3", 0.1668], ["Al", "1a", 0, 0, 0], ["C", "2i", "2/3", "1/3", 0.2503], ["Sb", "1d", "1/3", "2/3", 0.5]], "relaxed_in": "r²SCAN", "starting_structure": "a calculated one from the Open Quantum Materials Database"}, "values": {"unscreened_plasma_energy_of_free_electrons_eV": 3.95, "least_unscreened_plasma_energy_over_polarisations_eV": 1.87, "polarisation_of_plasmon_and_onset": "across c", "lowest_plasmon_eV": 16.83, "interband_onset_eV": null, "reflectance_percent": {"450 nm": 39, "550 nm": 48, "633 nm": 52, "650 nm": 54}, "permittivity_at_633_nm": {"ε1": -1.8, "ε2": 16}, "dip_in_reflectance": {"wavelength_nm": 460, "reflectance_percent": 38}, "interband_ε2": {"0.5 eV": 70, "0.75 eV": 47, "1 eV": 32, "1.25 eV": 28, "1.5 eV": 26, "2 eV": 15, "3 eV": 13, "5 eV": 11}, "plasmonic_quality_−ε1/ε2_at_633_nm": 0.11, "colour_CIELAB": {"L*": 75, "a*": 1, "b*": 10, "C*": 10}, "sunlight_absorbed_by_an_opaque_piece_percent": 44, "daylight_through_a_10_nm_film_percent": 32, "width_of_hyperbolic_range_eV": 0.0, "absorption_of_a_small_sphere_in_water_um2_per_um3": {"400 to 700 nm": 16, "700 to 1350 nm": 5.2}, "mean_interband_ε2_from_800_to_2500_nm": 38}, "ground_state": {"method": "r²SCAN", "program": "dft", "energy_above_hull_meV_per_atom": 43, "magnetic_order": "none"}, "notes_on_the_results": {"notes": ["The free electrons' plasma energy is 3.95 eV (4.7 across c and 1.9 along c). The plasmon is given for light polarised across c, where the crystal conducts best. That polarisation's ε₁ first rises through zero at 2.21 eV, but with an ε₂ of 13 that is too damped to count as a plasmon. The lowest zero that is sharp, or has little loss, is the plasmon at 16.83 eV.", "Up to 8 eV, the mean ε₂ of the transitions between bands has a local peak of 16 at 4.3 eV. For light polarised across c, the ε₂ of the transitions between bands is already over 1 at 0.3 eV, the lowest energy that is looked at, so no onset is given. A clear window, in which it stays under 1 just above the plasmon, is looked for only where the plasmon lies under 5 eV.", "Between 0.5 and 5 eV, a small sphere of it in water absorbs with its most prominent peak at 2.52 eV, where its cross-section for each volume is 20 μm² per μm³ and ε is 0.76 + 9.1i for the polarisation that absorbs most. By 5 eV that cross-section has risen further, to 49. The sphere's plasmon needs ε₁ near −3.5 and a small ε₂.", "From 4.25 eV to 5.32 eV, ε₁ is negative for one polarisation and positive for another, and that is the widest of several such stretches. But to count as hyperbolic it has to be larger in size than ε₂ in both, and no such range is 0.05 eV wide. Within that stretch it comes nearest at 4.43 eV, where ε is −4.5 + 16i across c and 4.3 + 16i along c."]}, "run_times": {"this_property": ["r²SCAN single point with independent-particle optics (8 atoms, 784 k-points, 95 bands, k·p interpolation between the k-points): 66 s on 4 vCPUs (AMD EPYC)."]}}